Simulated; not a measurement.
{"formula": "SrRuIr2Ga4", "space_group": "R-3m", "property": "plasma frequency and Fermi velocity", "method": {"name": "r²SCAN", "program": "The DFT code and BoltzTraP2 26.3.1", "known_error": "In our tests on 28 metals, its plasma frequencies missed the measured ones by 13% in the median and were mostly too high, most of all in the magnets Fe and FeSn, at 1.7 and 2.6 times the measured."}, "notes": ["BoltzTraP2 interpolated the bands from 169 irreducible k-points. The sums over the Fermi surface are at 300 K, without spin–orbit coupling. The plasma frequency is Drude's, unscreened. All electrons are taken to have one mean free path λ, which isn't calculated. Correlations that make electrons heavier are left out."], "structure": {"cell": {"a": 4.212, "c": 27.597}, "sites": [["Sr", "3a", 0, 0, 0], ["Ru", "3b", 0, 0, 0.5], ["Ir", "6c", 0, 0, 0.2333], ["Ga", "6c", 0, 0, 0.1345], ["Ga", "6c", 0, 0, 0.4088]], "relaxed_in": "r²SCAN", "starting_structure": "a calculated one from the Alexandria database"}, "values": {"plasma_frequency_eV": 3.67, "rms_fermi_velocity_1e5_m_per_s": 4.94, "resistivity_times_mean_free_path_1e-16_ohm_m2": 21.7, "lowest_plasma_frequency_eV": 1.31, "highest_plasma_frequency_eV": 4.4, "resistivity_times_mean_free_path_along_best_axis_1e-16_ohm_m2": 16.1, "resistivity_times_mean_free_path_along_worst_axis_1e-16_ohm_m2": 74.0}, "ground_state": {"method": "r²SCAN", "program": "dft", "energy_above_hull_meV_per_atom": 68, "magnetic_order": "none"}, "notes_on_the_results": {"notes": ["The plasma frequency is 4.40 eV in the ab plane and 1.31 along c, with a root mean square of 3.67. On their own k-mesh, these sums have 0.37 states per eV and atom at the Fermi level.", "The resistivity times λ is 16.1 × 10⁻¹⁶ Ω m² in the ab plane and 74.0 along c, with a harmonic mean of 21.7."]}, "run_times": {"this_property": ["r²SCAN single point with band energies (8 atoms, 392 k-points, bands at 66 k-points): 15 s on 4 vCPUs (AMD EPYC).", "r²SCAN single point with band energies, 2 runs (8 atoms, 392 k-points): 10 s (bands at 169 k-points) and 14 s (bands at 320 k-points) on 16 vCPUs (AMD EPYC).", "BoltzTraP2, band interpolation and Boltzmann transport, 2 runs (8 atoms, 5 bands): 4 s (66 irreducible k-points) and 5 s (169 irreducible k-points) on 4 vCPUs (AMD EPYC).", "Together these used 8.0 vCPU-minutes."]}}